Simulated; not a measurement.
{"formula": "Cs3Mn2O4", "space_group": "P2_1/c", "property": "band gap", "method": {"name": "HSE06, without phonons or spin–orbit coupling", "program": "dft", "known_error": "In our tests on 44 magnetic insulators of 3d metals, HSE06 missed the measured gap, mostly an edge of absorption, by 0.7 eV on average, and was usually too wide."}, "notes": ["Excitations within a partly filled d shell can absorb light far below this gap.", "Coordinates of k are in the reciprocal axes of the conventional cell.", "The remaining notes are on the crystal's structure and ground state.", "r²SCAN+U can choose the wrong magnetic order, or give one to a crystal that really has none."], "caution": "The crystal's structure or ground state is in some doubt; see the notes after the results.", "values": {"band_gap_eV": 2.69, "gap_type": "indirect, but nearly direct", "valence_top_at": "zone-boundary point k = (0.5, 0, −0.5)", "conduction_bottom_at": "Γ", "least_direct_gap_eV": 2.7, "least_direct_gap_at": "Γ", "sizes_of_the_largest_moments_within_atomic_spheres_μB": {"Mn": 3.92}}, "structure": {"cell": {"a": 12.795, "b": 10.864, "c": 12.758, "beta": 118.77}, "sites": [["Cs", "4e", 0.0069, 0.141, 0.1044], ["Cs", "4e", 0.0914, 0.021, 0.6743], ["Cs", "4e", 0.1363, 0.6724, 0.729], ["Cs", "4e", 0.3416, 0.1603, 0.2673], ["Cs", "4e", 0.4376, 0.0018, 0.8297], ["Cs", "4e", 0.4765, 0.6627, 0.8929], ["Mn", "4e", 0.2007, 0.2424, 0.4508], ["Mn", "4e", 0.2452, 0.5066, 0.0043], ["Mn", "4e", 0.2579, 0.0077, 0.9855], ["Mn", "4e", 0.2979, 0.7432, 0.5444], ["O", "4e", 0.1217, 0.1014, 0.961], ["O", "4e", 0.1474, 0.6453, 0.9777], ["O", "4e", 0.1507, 0.0817, 0.3593], ["O", "4e", 0.2838, 0.6284, 0.4079], ["O", "4e", 0.2883, 0.1355, 0.6016], ["O", "4e", 0.289, 0.5861, 0.6247], ["O", "4e", 0.3223, 0.1406, 0.9391], ["O", "4e", 0.3915, 0.5976, 0.0782]], "relaxed_in": "r²SCAN+U (U = 1.7 eV on Mn)", "starting_structure": "a measured one from the Crystallography Open Database"}, "ground_state": {"method": "r²SCAN+U", "program": "dft", "energy_above_hull_meV_per_atom": 0, "band_gap_eV": 1.59, "magnetic_order": "antiferromagnetic", "kind_of_order_is_decided_in_this_method": false}, "notes_on_the_results": {"notes": ["At their nearest, the two edges' k-points lie 0.29 Å⁻¹ apart.", "The remaining notes are on the crystal's structure and ground state.", "The magnetic order is undecided, since the lowest states are too close to rank with confidence.", "The gap depends on the order: in r²SCAN+U and on the same k-points, another state, with a net moment of 0.5 μB per formula unit, has a gap that is 0.06 eV narrower."]}, "run_times": {"this_property": ["HSE06 single point with band energies (72 atoms, 4 k-points, bands at 1 k-point, spin-polarised): 75 s on 32 vCPUs (AMD EPYC)."]}}